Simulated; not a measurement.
{"formula": "MgGa2S4", "space_group": "C2/c", "property": "relaxed structure and ground state", "method": {"name": "PBE0", "program": "dft", "in_general": "The crystal is relaxed with density functional theory in a plane-wave PAW code, using PBE0, a hybrid functional with a quarter of exact exchange, with spin. DFT starts from a learned potential's guess (PET-MAD or PET-OMat) where that lies near the starting structure, and from the starting structure too where the guess goes far. A few collinear magnetic orders are tried wherever a moment survives, and the relaxation keeps the starting symmetry unless such an order lowers it. All this is at 0 K, for perfectly ordered crystals, without zero-point energy, spin–orbit coupling, a Hubbard U or long-range dispersion forces. Here r²SCAN relaxes each crystal first and searches its magnetic orders. PBE0 then relaxes it again on a coarser k-mesh, and its energy is corrected to the usual mesh by the change that r²SCAN shows between the two. In HSE06, where we tested it, that leaves an error of about 2 meV per atom in an insulator, and up to 20 in a metal. Where both functionals give a crystal no moments and a gap of over 0.15 eV, and r²SCAN shows that the coarser mesh displaces its structure, that is corrected in the same way.", "caveats": ["PBE0 is meant for wide gaps. In our tests, those that it put under 5 eV were 0.5 eV too wide on average, though ZnO's and AgCl's were a little too narrow."]}, "values": {"volume_Å3_per_atom": 21.22, "density_g_per_cm3": 3.26, "formation_energy_eV_per_atom": -1.054, "band_gap_eV": 3.91, "least_direct_gap_eV": 3.91, "magnetic_order": "none"}, "structure": {"cell": {"a": 12.923, "b": 22.659, "c": 6.413, "beta": 108.37}, "sites": [["Mg", "4e", 0, 0.0443, 0.25], ["Mg", "4e", 0, 0.2195, 0.25], ["Mg", "4e", 0, 0.8699, 0.25], ["Ga", "8f", 0.1868, 0.2995, 0.8544], ["Ga", "8f", 0.2128, 0.3746, 0.3849], ["Ga", "8f", 0.2175, 0.4597, 0.8863], ["S", "8f", 0.1045, 0.0442, 0.9788], ["S", "8f", 0.1066, 0.1331, 0.4796], ["S", "8f", 0.1173, 0.3032, 0.4896], ["S", "8f", 0.1285, 0.2175, 0.9966], ["S", "8f", 0.133, 0.3822, 0.0049], ["S", "8f", 0.1421, 0.4593, 0.5045]], "relaxed_in": "PBE0", "starting_structure": "a calculated one from the Materials Project", "before_relaxation": {"space_group": "C2/c", "cell": {"a": 12.826, "b": 22.622, "c": 6.414, "beta": 108.61}, "sites": [["Mg", "4e", 0, 0.0444, 0.25], ["Mg", "4e", 0, 0.2186, 0.25], ["Mg", "4e", 0, 0.8706, 0.25], ["Ga", "8f", 0.1857, 0.2995, 0.855], ["Ga", "8f", 0.2096, 0.3751, 0.3837], ["Ga", "8f", 0.2137, 0.4597, 0.8844], ["S", "8f", 0.1067, 0.0437, 0.9813], ["S", "8f", 0.1083, 0.1322, 0.481], ["S", "8f", 0.1168, 0.3023, 0.4896], ["S", "8f", 0.1277, 0.2167, 0.9953], ["S", "8f", 0.1288, 0.3819, 0.0024], ["S", "8f", 0.1364, 0.4594, 0.5014]]}}, "notes_on_the_results": {"notes": ["Relaxed MgGa₂S₄: space group C2/c, 42 atoms in the primitive cell, 21.22 Å³ per atom, 3.26 g/cm³", "Neighbours: Mg1 has 6 S (2 at 2.52, 2 at 2.60 and 2 at 2.61 Å) [MgS₆ octahedron, angles 79 to 101°]. Mg2 and Mg3 have 6 S at 2.53 to 2.74 Å [MgS₆ octahedron, angles 81 to 96°]. Ga1, Ga2 and Ga3 have 4 S at 2.19 to 2.36 Å [GaS₄ tetrahedron, angles 97 to 119°]. S1 and S2 have 1 Ga at 2.19 to 2.23 Å and 3 Mg at 2.52 to 2.61 Å. S3 has 2 Ga at 2.23 and 2.26 Å (105° apart) and 1 Mg at 2.61 Å. S4 has 2 Ga at 2.30 and 2.31 Å (83° apart) and 2 Mg at 2.67 and 2.74 Å. S5 and S6 have 3 Ga at 2.31 to 2.36 Å. The shortest Ga–Ga distance is 3.04 Å and Mg–Mg 3.75 Å.", "Formation energy: −1.054 eV per atom, from hcp Mg (space group P6_3/mmc), α-Ga (space group Cmce) and orthorhombic S₈ (space group Fddd).", "Magnetism: no moments.", "r²SCAN had relaxed the crystal to 21.06 Å³ per atom.", "Band gap (PBE0): 3.91 eV, direct, at Γ. On this structure r²SCAN's gap is 2.66 eV, and direct. PBE0 is meant for wide gaps. In our tests, those that it put under 5 eV were 0.5 eV too wide on average, though ZnO's and AgCl's were a little too narrow."]}, "run_times": {"this_calculation": ["The learned potential PET-MAD, first guess at the structure, which DFT may not use (42 atoms): 14 s on 4 vCPUs (AMD EPYC).", "r²SCAN single point, 3 runs (42 atoms): from 14 s to 18 s (both of those: 45 k-points) on 16 vCPUs (AMD EPYC), summing to 50 s.", "r²SCAN single point (42 atoms, 9 k-points): 16 s on 4 vCPUs (Intel Xeon).", "r²SCAN relaxation (42 atoms, 12 k-points, 5 steps): 14 s on 16 vCPUs (AMD EPYC).", "PBE0 relaxation (42 atoms, 9 k-points, 5 steps): 80 s on 32 vCPUs (AMD EPYC).", "r²SCAN single point with band energies, 2 runs (42 atoms, 12 k-points): 11 s (bands at 6 k-points) and 38 s (bands at 58 k-points) on 16 vCPUs (AMD EPYC).", "PBE0 single point with band energies (42 atoms, 10 k-points, bands at 2 k-points): 60 s on 32 vCPUs (AMD EPYC).", "Together these used 1.8 vCPU-hours."]}}